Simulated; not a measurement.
{"formula": "Ti7Al6", "space_group": "R-3m", "property": "magnetic ground state among collinear orders", "method": {"name": "r²SCAN", "program": "dft", "known_error": "On metals with no moment on V to Ni or in an f shell in our tests, it told rightly whether a magnet has a net moment or is an antiferromagnet in 4 of 7, gave moments to 7 of 18 that have no magnetic order, and made weak magnets' moments several times too large. Its competing phases and elements may have used any of our builds. Put on one zero, their energies agreed within 0.13 meV per atom in nine of ten, but about one magnetic run in fifty ended in another state."}, "notes": ["The moments are spins alone, and a site's is that within a sphere whose radius is about 0.4 of its atom's shortest bond.", "A label such as Ti1 counts that element's sites, in the structure's order.", "r²SCAN can give a metal moments that are too large, or that the real one lacks, and can choose the wrong order."], "caution": "Some of these results are doubtful; see the notes after them.", "values": {"magnetic_order": "ferrimagnetic", "kind_of_order_is_decided_in_this_method": true, "net_moment_μB_per_formula_unit": 0.39, "magnetisation_T": 0.021, "site_moments_μB": {"Ti1": -0.48, "Ti2": 0.22, "Ti3": 0.63, "Ti4": -0.37}, "spin_polarisation_at_fermi_level_percent": -9, "list_of_orders": [{"order": "the ground state's order (spins opposed in all of the Ti3–Ti4 pairs at 2.98 Å and all of the Ti1–Ti3 pairs at 3.03 Å)", "energy_meV_per_magnetic_atom": 0}, {"order": "spins opposed in all of the Ti3–Ti4 pairs at 2.98 Å and 2/3 of the Ti1–Ti3 pairs at 3.03 Å (0.2 to 0.6 μB on only 5/7 of the Ti)", "energy_meV_per_magnetic_atom": 7.4}, {"order": "no moments", "energy_meV_per_magnetic_atom": 13.2}]}, "structure": {"cell": {"a": 5.187, "c": 27.519}, "sites": [["Ti", "3a", 0, 0, 0], ["Ti", "6c", 0, 0, 0.1683], ["Ti", "6c", 0, 0, 0.3493], ["Ti", "6c", 0, 0, 0.4576], ["Al", "18h", 0.1652, 0.8348, 0.7457]], "relaxed_in": "r²SCAN", "starting_structure": "a calculated one from the Open Quantum Materials Database"}, "ground_state": {"method": "r²SCAN", "program": "dft", "energy_above_hull_meV_per_atom": 71}, "notes_on_the_results": {"notes": ["By their coarse meshes of k-points, the list's energies can be several meV off.", "The polarisation is averaged over about 0.1 eV, and is negative since it favours the minority spin.", "Spins are parallel out to 2.33 Å, and opposed in all of the Ti3–Ti4 pairs at 2.98 Å and in all of the Ti1–Ti3 pairs at 3.03 Å. That leaves out the Ti atoms with smaller moments.", "This is the lowest state found from 23 collinear starts. The list's distances and energies, per magnetic atom, are from rougher runs with fewer k-points, on the structure relaxed from parallel spins. Some spins of a parallel start turned over by themselves, so there is no relaxed parallel state to compare with. The atoms that count as magnetic here are 5/7 of the Ti."]}}